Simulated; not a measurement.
{"formula": "Ni2Co(PO4)2", "space_group": "P2_1", "property": "band gap", "method": {"name": "HSE06, without phonons or spin–orbit coupling", "program": "dft", "known_error": "In our tests on 44 magnetic insulators of 3d metals, HSE06 missed the measured gap, mostly an edge of absorption, by 0.7 eV on average, and was usually too wide."}, "notes": ["HSE06's band edges were sought on its k-mesh, at points where the ground state's bands lie at or near their edges, and where its own levels pointed to a narrower gap. So a place that symmetry doesn't fix is usually taken from those bands, and is only rough.", "Excitations within a partly filled d shell can absorb light far below this gap.", "Coordinates of k are in the reciprocal axes of the conventional cell.", "The remaining notes are on the crystal's structure and ground state.", "r²SCAN+U can choose the wrong magnetic order, or give one to a crystal that really has none."], "values": {"band_gap_eV": 4.75, "gap_type": "indirect", "valence_top_at": "near k = (0.21, 0.24, −0.02)", "conduction_bottom_at": "zone-boundary point k = (0.5, 0.5, 0)", "least_direct_gap_eV": 4.8, "least_direct_gap_at": "zone-boundary point k = (0.5, 0.5, 0)", "sizes_of_the_largest_moments_within_atomic_spheres_μB": {"Co": 2.62, "Ni": 1.73}}, "structure": {"cell": {"a": 5.884, "b": 4.713, "c": 10.19, "beta": 91.17}, "sites": [["Ni", "2a", -0.0034, 0, 0.2529], ["Ni", "2a", 0.258, 0.5131, 0.4756], ["Co", "2a", 0.2622, 0.9804, 0.9765], ["P", "2a", 0.242, 0.4236, 0.1576], ["P", "2a", 0.25, 0.0773, 0.6531], ["O", "2a", 0.0356, 0.2327, 0.5869], ["O", "2a", 0.0282, 0.2678, 0.0934], ["O", "2a", 0.2244, 0.7464, 0.1515], ["O", "2a", 0.2325, 0.7542, 0.6466], ["O", "2a", 0.2449, 0.3067, 0.2987], ["O", "2a", 0.2476, 0.1913, 0.7945], ["O", "2a", 0.4374, 0.3105, 0.0747], ["O", "2a", 0.4475, 0.1977, 0.5745]], "relaxed_in": "r²SCAN+U (U = 2.4 eV on Ni and 2.3 eV on Co)", "starting_structure": "a calculated one from the Materials Project"}, "ground_state": {"method": "r²SCAN+U", "program": "dft", "energy_above_hull_meV_per_atom": 2, "band_gap_eV": 3.65, "magnetic_order": "antiferromagnetic"}, "run_times": {"this_property": ["HSE06 single point with band energies (26 atoms, 16 k-points, bands at 8 k-points, spin-polarised): 90 s on 16 vCPUs (AMD EPYC)."]}}